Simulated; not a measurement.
{"formula": "K3Ag3CdBr8", "space_group": "R-3m", "property": "relaxed structure and formation energy", "method": {"name": "r²SCAN+rVV10", "program": "dft"}, "notes": ["A learned potential took the relaxation's first steps, and DFT finished it. No distortion of lower symmetry was looked for, except any that an order of spins or orbitals brings, so the crystal may be unstable against one.", "The hull is built from a list of measured and predicted phases of these elements, in the same method. Most of those were relaxed by a learned potential and then loosely by DFT, which in a few left the potential's cell as it was.", "In our tests the cohesive energies of 22 transition metals missed by 0.4 eV per atom on average, and a compound carries its elements' errors in proportion.", "A label such as Br1 counts that element's sites, in the structure's order.", "The formation energy is relative to bcc K, fcc Ag, hcp Cd and solid Br₂.", "Our list of phases has no other structure of this formula, so none was compared.", "r²SCAN+rVV10 puts Cu's and Ag's filled d levels too high, so such a compound's gap is typically 1 to 2 eV too narrow, and can close."], "values": {"formation_energy_eV_per_atom": -1.146, "energy_above_hull_meV_per_atom": 38, "cohesive_energy_eV_per_atom": 2.84, "band_gap_eV": 2.69, "gap_is_direct": false, "least_direct_gap_eV": 2.78, "density_g_per_cm3": 4.42, "volume_Å3_per_atom": 29.88, "magnetic_order": "none", "dimensions_of_bonding": 3, "is_polar": false, "nearest_neighbours_Å": {"Cd–Br": 2.81, "Ag–Br": 2.89, "K–Br": 3.21}, "neighbours": {"K": "6 Br at 3.21 Å [KBr₆ octahedron, angles 79 to 101°]", "Ag": "6 Br (2 at 2.89 and 4 at 2.90 Å) [AgBr₆ octahedron, angles 84 to 96°]", "Cd": "6 Br at 2.81 Å [CdBr₆ octahedron, angles 87 to 93°]", "Br1": "3 Ag at 2.89 Å and 3 K at 3.21 Å", "Br2": "1 Cd at 2.81 Å, 2 Ag at 2.90 Å and 2 K at 3.21 Å"}, "lowest_mixture_of_other_formulas": [{"formula": "K4CdBr6", "space_group": "R-3c", "share_of_atoms": 0.489, "formation_energy_eV_per_atom": -1.738, "structure_is_by_analogy": true}, {"formula": "AgBr", "space_group": "Fm-3m", "share_of_atoms": 0.4, "formation_energy_eV_per_atom": -0.436, "structure_is_from": "the Materials Project"}, {"formula": "KCdBr3", "space_group": "Pnma", "share_of_atoms": 0.111, "formation_energy_eV_per_atom": -1.446, "structure_is_by_analogy": true}], "energy_above_that_mixture_meV_per_atom": 38}, "structure": {"cell": {"a": 8.391, "c": 22.052}, "sites": [["K", "9d", 0.5, 0, 0.5], ["Ag", "9e", 0.5, 0, 0], ["Cd", "3a", 0, 0, 0], ["Br", "6c", 0, 0, 0.2622], ["Br", "18h", 0.162, 0.838, 0.0695]], "relaxed_in": "r²SCAN+rVV10", "before_relaxation": {"source": "a calculated one from the Alexandria database", "space_group": "C2/m", "cell": {"a": 15.087, "b": 8.507, "c": 8.939, "beta": 123.64}, "sites": [["K", "2a", 0, 0, 0], ["K", "4e", 0.25, 0.25, 0], ["Ag", "2d", 0, 0.5, 0.5], ["Ag", "4f", 0.25, 0.25, 0.5], ["Cd", "2c", 0, 0, 0.5], ["Br", "4i", 0.2286, 0, 0.7027], ["Br", "4i", 0.2597, 0, 0.2906], ["Br", "8j", 0.0083, 0.2431, 0.2917]]}}, "notes_on_the_results": {"notes": ["The crystal's relaxation began in space group C2/m with 15 atoms in the primitive cell, and ended within 0.03 Å of the higher symmetry of space group R-3m.", "Through its 6 Br, Ag shares edges with 4 Ag and 2 Cd. Through its 6 Br, Cd shares edges with 6 Ag. That count leaves out K.", "No moments survive from a start with parallel spins.", "The band gap is indirect, from the zone-boundary point k = (0, 0, 1.5) to Γ. The least direct gap lies at Γ. Here k is in the reciprocal axes of the conventional cell."], "on_the_method": {"known_error": "On compounds with a large volume per atom in our tests, it missed measured formation enthalpies by 0.06 eV per atom and volumes by 1.7% on average. Its competing phases and elements may have used any of our builds. Put on one zero, their energies agreed within 0.13 meV per atom in nine of ten, but about one magnetic run in fifty ended in another state."}}, "run_times": {"relaxation_and_ground_state": ["The learned potential PET-MAD, first guess at the structure, which DFT may not use (15 atoms): 10 s on 4 vCPUs (Intel Xeon).", "r²SCAN+rVV10 single point (15 atoms, 3×3×3 k-mesh, spin-polarised): 13 s on 16 vCPUs (Intel Xeon).", "r²SCAN+rVV10 relaxation, 2 runs (15 atoms): 10 s (3×3×3 k-mesh, 6 steps) and 18 s (100 k-points, 2 steps) on 16 vCPUs (Intel Xeon).", "r²SCAN+rVV10 single point with band energies, 2 runs (15 atoms, 3×3×3 k-mesh): 8 s (bands at 21 k-points) and 10 s (bands at 73 k-points) on 16 vCPUs (Intel Xeon).", "Together these used 16 vCPU-minutes."]}}